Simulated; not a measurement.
{"formula": "Rh5InAl4", "space_group": "P4/mmm", "property": "electron–phonon coupling and superconductivity", "method": {"name": "Harmonic phonons and their coupling to the electrons by linear response in r²SCAN, without spin–orbit coupling, and then the isotropic Eliashberg equations, with an assumed μ* of 0.13, the conventional value (arXiv:cond-mat/9604124), which we take at the phonons' root mean square energy", "program": "dft", "known_error": "In our tests on 39 superconductors it gave 0.3 to 5.5 times the measured transition temperature, and typically 1.3 times, on 20 its λ was typically 1.5 times the value inferred from experiment, and a few metals that hardly superconduct, or don't, got transitions of up to 12 K."}, "notes": ["The mesh of phonons stands for a supercell 12 Å wide. The electrons' smearing of 0.4 eV, with which the phonons were calculated, can hide a weak charge-density wave. For the sums over the Fermi surface, the phonons and their coupling were interpolated onto a much denser mesh.", "A transition temperature of zero means that none was found down to 0.1 K."], "values": {"electron_phonon_coupling_lambda": 0.17, "lambda_by_the_element_that_moves": {"Rh": 0.11, "In": 0.03, "Al": 0.03}, "three_lowest_branches_share_of_lambda_percent": 36, "most_strongly_coupled_share_of_the_zone_that_gives_half_of_lambda_percent": 37, "superconducting_temperature_K": 0.0, "superconducting_temperature_at_other_mu_star_K": {"0.10": 0, "0.16": 0}, "superconducting_temperature_anisotropic_K": 0.0, "sommerfeld_coefficient_with_phonon_enhancement_mJ_per_K2_per_mol_of_formula_units": 7.4, "states_of_both_spins_at_fermi_level_per_eV_per_atom": 0.27, "plasma_energy_eV": 4.6, "root_mean_square_fermi_speed_1e6_m_per_s": 0.65, "coupling_weighted_logarithmic_mean_phonon_energy_meV": 18, "coupling_weighted_root_mean_square_phonon_energy_meV": 23, "lambda_times_mean_square_phonon_energy_meV2": 90, "phonon_energy_below_which_half_of_lambda_lies_meV": 18, "highest_phonon_energy_meV": 50}, "structure": {"cell": {"a": 2.971, "c": 15.715}, "sites": [["Rh", "1a", 0, 0, 0], ["Rh", "2g", 0, 0, 0.1892], ["Rh", "2g", 0, 0, 0.3791], ["In", "1d", 0.5, 0.5, 0.5], ["Al", "2h", 0.5, 0.5, 0.0958], ["Al", "2h", 0.5, 0.5, 0.2881]], "relaxed_in": "r²SCAN", "starting_structure": "a calculated one from the Alexandria database"}, "ground_state": {"method": "r²SCAN", "program": "dft", "energy_above_hull_meV_per_atom": 4, "magnetic_order": "none"}, "notes_on_the_results": {"notes": ["With an eighth of the points on the mesh for the Fermi surface, λ comes out 4% lower. The density of states on the mesh for the Fermi surface is 5% above the converged one, so λ is probably about as much too high. The figure that is given for the states at the Fermi level is the converged one, and not the mesh's. The phonons' own mesh wasn't refined. At q = (0, 0, 0.5), q = (0.5, 0, 0.5) and q = (0.5, 0.5, 0.5) in the reciprocal axes of the cell that is given, where a distortion would double the primitive cell, the phonons are merely interpolated, so an instability there could be missed."]}, "run_times": {"this_property": ["r²SCAN single point, 2 runs (10 atoms): 5 s (64 k-points) and 12 s (676 k-points) on 4 vCPUs (Intel Xeon).", "r²SCAN relaxation (10 atoms, 324 k-points, 4 steps): 7 s on 16 vCPUs (Intel Xeon).", "r²SCAN DFPT electron–phonon coupling with its ground state, Boltzmann resistivity and Eliashberg equations (10 atoms, 432 k-points, 16-point q-mesh, 8,192-point fine k- and q-mesh): 16 min on 60 vCPUs (Intel Xeon).", "Together these used 17 vCPU-hours."]}}